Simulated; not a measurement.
{"formula": "Mg2Pd4AuSb", "space_group": "R-3m", "property": "optical response and colour of a metal", "method": {"name": "r²SCAN", "program": "dft", "known_error": "In our tests on 21 metals, its reflectance near 633 nm missed the measured one by 4 percentage points in the median, but by 19 to 28 in copper, TiN and AuAl₂, and in an earlier test by 38 in VN."}, "notes": ["The spectrum is that of independent particles, without local fields or spin–orbit coupling. The free electrons' damping isn't calculated, but taken as 0.1 eV. The transitions between bands are smeared by 0.1 eV, and their lifetimes, which would smooth peaks and dips, are left out.", "A reflectance is a flat surface's at normal incidence, and the colour is that of its mirror reflection in daylight. They and ε are means over polarisations. The film is free-standing and has that mean ε, and the sunlight is AM1.5G. The sphere is far smaller than the wavelength, and a value for a range is a mean over photon energy.", "The lowest plasmon is taken as the first energy at which ε₁ rises through zero with an ε₂ under 2, or under 5 if that zero is sharp. The strongest peak of energy loss can lie far higher. Over 8 eV ε₁ often grazes zero, so the plasmon can be many eV wide, and another zero could have counted. Its energy hasn't been tested against measurement."], "values": {"unscreened_plasma_energy_of_free_electrons_eV": 5.4, "least_unscreened_plasma_energy_over_polarisations_eV": 4.46, "polarisation_of_plasmon_and_onset": "across c", "lowest_plasmon_eV": 13.45, "interband_onset_eV": null, "reflectance_percent": {"450 nm": 45, "550 nm": 45, "633 nm": 53, "650 nm": 56}, "permittivity_at_633_nm": {"ε1": -4.7, "ε2": 9.2}, "interband_ε2": {"0.5 eV": 103, "0.75 eV": 31, "1 eV": 16, "1.25 eV": 12, "1.5 eV": 11, "2 eV": 8.7, "3 eV": 9.0, "5 eV": 5.5}, "plasmonic_quality_−ε1/ε2_at_633_nm": 0.51, "colour_CIELAB": {"L*": 73, "a*": 5, "b*": 1, "C*": 5}, "sunlight_absorbed_by_an_opaque_piece_percent": 36, "daylight_through_a_10_nm_film_percent": 42, "width_of_hyperbolic_range_eV": 0.0, "absorption_of_a_small_sphere_in_water_um2_per_um3": {"400 to 700 nm": 26, "700 to 1350 nm": 6.6}, "mean_interband_ε2_from_800_to_2500_nm": 27}, "structure": {"cell": {"a": 4.527, "c": 22.233}, "sites": [["Mg", "6c", 0, 0, 0.2578], ["Pd", "6c", 0, 0, 0.1295], ["Pd", "6c", 0, 0, 0.3793], ["Au", "3a", 0, 0, 0], ["Sb", "3b", 0, 0, 0.5]], "relaxed_in": "r²SCAN", "starting_structure": "a calculated one from the Alexandria database"}, "ground_state": {"method": "r²SCAN", "program": "dft", "energy_above_hull_meV_per_atom": 40, "magnetic_order": "none"}, "notes_on_the_results": {"notes": ["The free electrons' plasma energy is 5.40 eV (5.8 across c and 4.5 along c). The plasmon is given for light polarised across c, where the crystal conducts best. That polarisation's ε₁ first rises through zero at 2.24 eV, but with an ε₂ of 8.8 that is too damped to count as a plasmon. The lowest zero that is sharp, or has little loss, is the plasmon at 13.45 eV.", "For light polarised across c, the ε₂ of the transitions between bands is already over 1 at 0.3 eV, the lowest energy that is looked at, so no onset is given. A clear window, in which it stays under 1 just above the plasmon, is looked for only where the plasmon lies under 5 eV.", "At 633 nm, by axis, ε is −3.0 + 7.2i across c and −8.0 + 13i along c. Depending on the polarisation, it reflects 48% across c and 62% along c, a contrast of 14 points.", "The absorption of a small sphere of it in water has no strong, clear peak between 0.5 and 5 eV, but rises to 65 μm² per μm³ by 5 eV. The sphere's plasmon needs ε₁ near −3.5 and a small ε₂.", "From 5.77 eV to 6.59 eV, ε₁ is negative for one polarisation and positive for another, and that is the widest of several such stretches. But to count as hyperbolic it has to be larger in size than ε₂ in both, and no such range is 0.05 eV wide. Within that stretch it comes nearest at 6.40 eV, where ε is 0.59 + 4.4i across c and −0.64 + 4.8i along c."]}, "run_times": {"this_property": ["r²SCAN single point with independent-particle optics (8 atoms, 500 k-points, 125 bands, k·p interpolation between the k-points): 1.7 min on 4 vCPUs (AMD EPYC)."]}}